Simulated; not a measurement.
{"formula": "InGeTe3", "space_group": "R-3", "property": "point defect", "of": {"defect": "Br on Te's site"}, "method": {"name": "DD-RSH-CAM supercell at one k-point, with the atoms held where r²SCAN+rVV10 left them after a search in PBEsol, and corrected for its size", "program": "VASP 6.6.1, with our DFT code for the band gap and the permittivities, and pydefect 0.10.1 for the correction", "known_error": "Seventeen donors' levels were 0.19 eV from measured ones on average, but the six deeper than 0.1 eV were 0.4 off and the worst 1.7."}, "notes": ["Charges from +1 to −1 were calculated, in a supercell of 50 atoms whose images lie 10.9 Å apart. There, at one mean-value k-point, away from Γ, VASP relaxed twelve defect structures with PBEsol, and then, with r²SCAN+rVV10, the best at each charge that the defect held. A relaxation stops, often at its first step in the second functional, once it is predicted to gain under 4 meV more in the first or 8 meV in the second, and that gain is counted. One that runs out of steps may have up to 50 meV left. The size correction (after Kumagai and Oba) uses a static permittivity of 10 to 22 by axis.", "Only the nearest neighbours are listed, so longer bonds may be left out.", "The remaining notes are on the crystal's structure and ground state.", "Without spin–orbit coupling, a narrow gap in r²SCAN+rVV10 of a compound of Sb, Te, Hg or Tl can be too wide as well as too narrow.", "With spin–orbit coupling a gap in r²SCAN+rVV10 is usually too narrow, so it needn't be nearer the real one than the gap without."], "values": {"host_band_gap_eV": 1.23, "stable_charges": [1, -1], "transition_levels": [{"charges": "+1/-1", "above_valence_band_eV": 1.11, "below_conduction_band_eV": 0.12}]}, "structure": {"cell": {"a": 7.144, "c": 21.591}, "sites": [["In", "6c", 0, 0, 0.1664], ["Ge", "6c", 0, 0, 0.4442], ["Te", "18f", 0.0012, 0.348, 0.4119]], "relaxed_in": "r²SCAN+rVV10", "starting_structure": "a calculated one from the Open Quantum Materials Database"}, "ground_state": {"method": "r²SCAN+rVV10", "program": "our DFT code", "energy_above_hull_meV_per_atom": 0, "magnetic_order": "none"}, "notes_on_the_results": {"notes": ["VASP then ran DD-RSH-CAM on three of the defect's structures and on the perfect cell, with the atoms held. Those are the states that were stable in r²SCAN or might become so, and the hybrid hasn't tested any other charge. The valence-band top is the perfect cell's highest level, moved by r²SCAN's step from its k-point to the true top, and the gap of 1.2 eV is DD-RSH-CAM's by our DFT code. These values leave out spin–orbit coupling, which narrows the ground state's gap by 0.16 eV. DD-RSH-CAM's share of exact exchange falls from 100% at short range to 8% at long range, which is the inverse of the crystal's electronic permittivity, and is half way between at 0.4 Å.", "As the Fermi level rises through the gap, the defect's charge goes from +1 to −1. (+1/−1) lies 1.11 eV above the valence-band top and 0.12 eV below the conduction-band bottom. It takes more than one electron at once (negative U), and there the charge 0 lies 0.11 eV higher by a hydrogen-like estimate.", "Counting from the valence-band top, the study from r²SCAN+rVV10's energies, in HSE06's gap of 1.1 eV, has (+1/−1) at 1.01 eV. That puts (+1/−1) 0.14 eV below HSE06's conduction-band bottom.", "At a charge of +1, it has 1 Ge at 2.43 Å, where Te had 1 Ge at 2.58 Å and 2 In at 3.01 Å (of which 2 In are now 3.33 to 3.38 Å away), and lies 0.3 Å off the site. At a charge of −1, it has 2 In at 2.85 to 2.94 Å and 1 Ge at 2.91 Å, where Te had 1 Ge at 2.58 Å and 2 In at 3.01 Å, and lies 0.5 Å off the site, and 2 Ge atoms have moved 0.8 to 1.0 Å off their sites."]}, "run_times": {"this_property": ["Our DFT code, r²SCAN DFPT permittivity and Born charges with their ground state (10 atoms, 81 k-points, 9×9×9 k-mesh for the density and further k-points of its own for the field's response): 2.2 min on 16 vCPUs (AMD EPYC).", "Our DFT code, RPA@r²SCAN dielectric matrix at one q-point with its ground state (10 atoms, 4 k-points, 1,327 empty bands, 150 eV screening cutoff): 41 s on 16 vCPUs (AMD EPYC).", "Our DFT code, DD-RSH-CAM single point (10 atoms, 4×4×4 k-mesh): 2.2 min on 16 vCPUs (AMD EPYC).", "Our DFT code, DD-RSH-CAM's screened stand-in single point with band energies (10 atoms, 4×4×4 k-mesh, bands at 3 k-points): 2.7 min on 16 vCPUs (AMD EPYC).", "Our DFT code, r²SCAN single point, 2 runs (10 atoms): 7 s (50 k-points) and 13 s (128 k-points) on 4 vCPUs (AMD EPYC).", "Our DFT code, r²SCAN single point with band energies, 2 runs (10 atoms, 81 k-points): 7 s (bands at 60 k-points) and 8 s (bands at 88 k-points) on 16 vCPUs (AMD EPYC).", "Our DFT code, r²SCAN single point with band energies, 5 runs (10 atoms): from 10 s (81 k-points, bands at 7 k-points) to 23 s (81 k-points, bands at 19 k-points) on 4 vCPUs, summing to 69 s.", "Our DFT code, HSE06 single point with band energies (10 atoms, 4×4×4 k-mesh, bands at 3 k-points): 1.7 min on 16 vCPUs (AMD EPYC).", "Our DFT code, r²SCAN DFPT Γ-point phonons, permittivity and Born charges with their ground state (10 atoms, 81 k-points, 9×9×9 k-mesh for the density and further k-points of its own for the field's response): 2.8 min on 16 vCPUs (AMD EPYC).", "pydefect, finite-size charge corrections, 13 runs: 2 to 3 s each on 4 vCPUs (AMD EPYC), summing to 28 s.", "Its runs, timed or not, include those on the perfect crystal, and the semilocal search for the defect's structures."]}}